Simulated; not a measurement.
{"material": "amorphous Zr₄₀Y₂₇Hf₂₄Ti₉ oxide", "family": "amorphous high-κ oxides", "design": {"base": "Zr", "second": "Hf", "second_percent": 24, "third": "Ti", "third_percent": 9, "fourth": "Y", "fourth_percent": 27, "nitrogen": 0}, "nominal_atomic_percent": {"Hf": 8.38, "O": 65.1, "Ti": 3.14, "Y": 9.42, "Zr": 13.96}, "method": "One cell of this glass, which learned potentials quenched from the melt and DFT then relaxed. One cell's values scatter about the glass's. Springs kept the hot anions from pairing. So fast a quench leaves more disorder than a real glass has, and the composition may really crystallise or unmix. VASP then calculated the cells in r²SCAN+rVV10 at one k-point, without spin. A cell counts as relaxed if no force is over 0.15 eV/Å. A learned potential proposes how the ions follow a strain or a field, and directions in which it slides are pinned. That can leave one cell's modulus a fifth too high. The moduli are Voigt's averages, an upper bound. Neighbours are counted within 1.32 times the cation's usual distance to its three nearest anions, and their means are over the cations. The mean bond length averages each kind of bond's median. The formation energy is from the elements' crystals and molecules, whose runs had their own cutoff and k-meshes, with no correction. The electrons' responses are plain r²SCAN's. The spectrum is of independent electrons on a finer mesh, with the empty bands raised by HSE06's shift. Tauc's line is fitted where α is 30,000 to 200,000 per cm, and no gap is given where it ends well below the cells' lowest transitions. The index is at 633 nm, from ε∞ in a finite field, with that spectrum's dispersion.", "check_against_measurements": {"summary": "Against measurements on dense films and bulk glasses of oxides and oxynitrides, this method's mean error, and its root-mean-square error in a change, were: density 1% low and 5% (45 cases); Young's modulus 18% low and 21% (29 cases); index 1% high and 3% (34 cases); dielectric constant κ 3% low and 37% (76 cases); Tauc gap 13% low and 23% (31 cases, and 1 with no value). Over amorphous materials of all sorts, they were 1% high and 2% for 50 bond lengths, and 1% high and 13% for 53 coordination numbers. No formation energy or thermal conductivity was compared.", "properties": {"density": {"bar": "met", "least_change_taken_as_resolved": "12%"}, "Young's modulus": {"bar": "missed, with an error in a change of 21% (23% among films), against a bar of 11% and 64% for predicting no change", "least_change_taken_as_resolved": "26%"}, "refractive index": {"bar": "missed, with an error in a change of 4.1% among films, against a bar of 3.5% and 19% for predicting no change", "least_change_taken_as_resolved": "7%"}, "dielectric constant κ": {"bar": "missed, with an error in a change of 37% (45% among films), against a bar of 15% and 90% for predicting no change", "least_change_taken_as_resolved": "57%"}, "Tauc gap": {"bar": "missed, with an error in a change of 23%, against a bar of 9% and 39% for predicting no change", "least_change_taken_as_resolved": "26%"}, "mean bond length": {"bar": "missed, with an error in a change of 2.7% among films, against a bar of 2% and 22% for predicting no change", "least_change_taken_as_resolved": "4%"}, "mean coordination number": {"bar": "missed, with an error in a change of 13% (15% among films), against a bar of 10% and 69% for predicting no change", "least_change_taken_as_resolved": "17%"}}}, "known_limit": "In the comparison with measurements, five of nine films with much La or Zr had a calculated κ of 1.6 to 1.8 times the measured one, though two of LaLuO₃ had a third too little. So a rise in κ that comes from adding either may not be real.", "atoms_in_the_cell": {"Hf": 9, "O": 67, "Ti": 3, "Y": 10, "Zr": 14}, "density_g_per_cm3": 6.136, "youngs_modulus_gpa": 106.82, "mean_coordination": 6.306, "mean_bond_length_angstrom": 2.165, "formation_energy_ev_per_atom": -3.717, "bulk_modulus_gpa": 87.689, "shear_modulus_gpa": 41.181, "failures": [], "structure_from_the_learned_potential": {"cubic_cell_side_angstrom": 11.084, "positions_angstrom": {"Hf": [[3.735, 8.451, 7.261], [3.403, 3.404, 11.03], [9.393, 7.002, 9.567], [3.17, 6.598, 10.064], [8.342, 10.231, 10.474], [11.075, 4.7, 0.396], [2.062, 2.941, 5.621], [6.422, 4.72, 10.284], [7.972, 9.874, 7.072]], "O": [[0.225, 5.912, 5.23], [7.902, 9.067, 5.171], [1.451, 2.651, 0.972], [1.989, 5.113, 0.059], [2.746, 5.26, 8.615], [3.391, 7.211, 1.071], [2.035, 0.155, 3.534], [7.763, 3.168, 9.829], [10.175, 8.229, 3.971], [10.72, 5.196, 9.436], [5.469, 8.079, 3.613], [9.653, 6.171, 0.447], [2.521, 4.795, 6.022], [3.766, 2.399, 4.182], [5.836, 8.939, 6.938], [10.419, 2.962, 10.538], [9.891, 10.211, 7.462], [6.909, 6.36, 0.323], [2.678, 10.045, 7.798], [6.271, 0.177, 3.086], [5.255, 4.357, 5.389], [9.985, 0.408, 5.139], [9.758, 8.865, 10.267], [1.327, 8.694, 2.577], [3.367, 4.05, 2.037], [1.148, 2.867, 3.835], [7.891, 7.609, 2.514], [8.692, 5.609, 3.881], [1.928, 7.571, 7.099], [7.04, 0.383, 5.87], [4.246, 1.806, 1.329], [6.861, 9.548, 0.588], [6.987, 0.977, 0.027], [0.778, 0.453, 8.736], [1.757, 0.955, 6.277], [4.768, 0.614, 8.75], [5.151, 2.987, 10.014], [2.427, 2.153, 9.736], [5.672, 5.266, 8.426], [0.811, 5.531, 2.28], [9.254, 1.93, 7.888], [3.466, 8.954, 5.212], [0.925, 9.672, 5.366], [1.847, 8.227, 10.232], [7.492, 10.924, 8.79], [9.306, 4.694, 6.938], [9.677, 4.013, 1.826], [4.54, 6.633, 6.537], [6.0, 5.567, 2.928], [9.193, 0.707, 2.546], [1.439, 10.992, 0.753], [7.971, 5.638, 9.065], [7.936, 8.231, 8.393], [6.684, 2.563, 4.267], [0.516, 3.09, 6.909], [7.041, 3.833, 1.211], [4.275, 0.237, 5.734], [4.494, 5.205, 10.892], [4.219, 9.747, 1.25], [10.569, 7.336, 8.049], [9.152, 2.937, 4.675], [3.686, 2.601, 6.999], [4.528, 7.664, 9.012], [3.126, 6.32, 3.693], [6.44, 2.734, 7.255], [9.758, 0.482, 10.92], [7.06, 6.537, 5.779]], "Ti": [[8.539, 7.572, 4.199], [2.576, 5.732, 2.021], [2.477, 10.586, 5.223]], "Y": [[5.409, 3.49, 2.76], [0.612, 9.115, 8.358], [10.894, 10.268, 3.444], [10.601, 4.407, 3.893], [5.706, 9.833, 4.818], [0.697, 5.577, 7.312], [7.668, 4.335, 5.591], [1.369, 7.578, 4.639], [5.755, 7.822, 1.474], [8.696, 2.24, 0.799]], "Zr": [[4.154, 4.649, 7.245], [8.138, 5.598, 1.834], [6.44, 1.655, 9.017], [5.353, 1.946, 5.717], [2.467, 1.915, 2.598], [5.631, 0.098, 1.261], [5.023, 6.372, 4.525], [10.692, 1.04, 6.956], [6.473, 7.018, 7.674], [9.33, 3.805, 8.652], [2.292, 9.152, 0.969], [0.596, 1.265, 10.616], [8.318, 1.196, 4.256], [2.934, 0.953, 8.151]]}}, "structure_relaxed_by_dft": {"cubic_cell_side_angstrom": 11.052, "positions_angstrom": {"Hf": [[3.746, 8.414, 7.235], [3.378, 3.431, 10.962], [9.38, 6.986, 9.573], [3.158, 6.601, 10.035], [8.308, 10.188, 10.413], [0.006, 4.665, 0.415], [2.078, 2.923, 5.56], [6.407, 4.719, 10.265], [7.928, 9.851, 7.047]], "O": [[0.241, 5.868, 5.227], [7.874, 9.083, 5.122], [1.404, 2.71, 0.94], [1.982, 5.145, 0.057], [2.781, 5.177, 8.634], [3.368, 7.216, 1.056], [2.006, 0.126, 3.562], [7.73, 3.162, 9.807], [10.142, 8.178, 4.001], [10.708, 5.184, 9.43], [5.457, 8.057, 3.596], [9.639, 6.145, 0.471], [2.545, 4.771, 5.997], [3.745, 2.356, 4.136], [5.84, 8.917, 6.911], [10.372, 2.948, 10.493], [9.843, 10.19, 7.453], [6.924, 6.366, 0.305], [2.679, 10.013, 7.735], [6.247, 0.183, 3.071], [5.24, 4.342, 5.331], [9.949, 0.385, 5.128], [9.751, 8.837, 10.283], [1.301, 8.663, 2.57], [3.332, 4.044, 2.01], [1.142, 2.837, 3.781], [7.879, 7.589, 2.512], [8.662, 5.582, 3.883], [1.954, 7.506, 7.123], [7.0, 0.399, 5.857], [4.212, 1.81, 1.293], [6.833, 9.518, 0.571], [6.968, 0.97, 0.003], [0.782, 0.445, 8.706], [1.738, 0.956, 6.246], [4.74, 0.614, 8.774], [5.118, 3.009, 9.967], [2.405, 2.156, 9.697], [5.68, 5.248, 8.4], [0.798, 5.524, 2.29], [9.212, 1.937, 7.867], [3.462, 8.895, 5.198], [0.909, 9.605, 5.413], [1.855, 8.251, 10.185], [7.456, 10.913, 8.736], [9.294, 4.691, 6.921], [9.648, 3.983, 1.835], [4.55, 6.599, 6.533], [5.979, 5.566, 2.894], [9.181, 0.698, 2.532], [1.486, 0.018, 0.858], [7.961, 5.626, 9.042], [7.917, 8.242, 8.423], [6.673, 2.561, 4.223], [0.526, 3.085, 6.856], [7.013, 3.825, 1.201], [4.249, 0.224, 5.728], [4.496, 5.233, 10.88], [4.195, 9.728, 1.246], [10.534, 7.3, 8.032], [9.132, 2.903, 4.699], [3.674, 2.575, 6.957], [4.553, 7.638, 8.989], [3.124, 6.308, 3.682], [6.385, 2.755, 7.221], [9.729, 0.468, 10.868], [7.064, 6.537, 5.773]], "Ti": [[8.496, 7.542, 4.206], [2.559, 5.726, 2.017], [2.455, 10.526, 5.239]], "Y": [[5.368, 3.487, 2.744], [0.613, 9.081, 8.28], [10.841, 10.221, 3.446], [10.567, 4.368, 3.902], [5.681, 9.805, 4.784], [0.71, 5.529, 7.303], [7.65, 4.316, 5.584], [1.363, 7.535, 4.623], [5.73, 7.786, 1.463], [8.666, 2.222, 0.797]], "Zr": [[4.167, 4.605, 7.232], [8.117, 5.578, 1.841], [6.422, 1.66, 8.987], [5.336, 1.928, 5.667], [2.42, 1.85, 2.524], [5.609, 0.099, 1.235], [5.012, 6.353, 4.517], [10.658, 1.048, 6.935], [6.472, 6.998, 7.683], [9.3, 3.809, 8.641], [2.273, 9.149, 0.968], [0.585, 1.275, 10.583], [8.282, 1.172, 4.244], [2.923, 0.949, 8.119]]}}, "run_times": ["melt and quench on the learned potential PET-MAD-S 1.6 (with VASP's single points, to correct its pressure), 6 runs (98 to 103 atoms): 7,213 to 12,728 s each on 4 vCPUs (AMD EPYC).", "r²SCAN+rVV10 relaxation in VASP, 6 runs (98 to 103 atoms): 313 to 625 s each on 16 vCPUs (AMD EPYC, Intel Xeon).", "r²SCAN response to a field in VASP, 4 runs (98 to 103 atoms): 1,391 to 2,519 s each on 16 vCPUs (AMD EPYC, Intel Xeon).", "r²SCAN+rVV10 force constants in VASP, 4 runs (98 to 103 atoms): 717 to 811 s each on 16 vCPUs (AMD EPYC).", "r²SCAN+rVV10 elastic constants in VASP, 6 runs (98 to 103 atoms): 1,125 to 1,564 s each on 16 vCPUs (AMD EPYC, Intel Xeon).", "HSE06 levels in VASP, 4 runs (98 to 103 atoms): 343 to 420 s each on 16 vCPUs (AMD EPYC).", "r²SCAN optical spectrum in VASP, 4 runs (98 to 103 atoms): 848 to 1,041 s each on 16 vCPUs (AMD EPYC, Intel Xeon)."]}